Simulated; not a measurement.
{"formula": "LuAgTe2", "space_group": "P-3m1", "property": "band gap", "method": {"name": "HSE06, without phonons or spin–orbit coupling, but for the values that name the coupling", "program": "dft", "known_error": "In our tests on 80 compounds of Cu or Ag, HSE06 missed the measured gap by 0.35 eV on average, and was usually too narrow."}, "notes": ["The change that spin–orbit coupling makes to the gap is from HSE06 made self-consistent with it."], "structure": {"cell": {"a": 4.274, "c": 6.936}, "sites": [["Ag", "1a", 0, 0, 0], ["Lu", "1b", 0, 0, 0.5], ["Te", "2d", "1/3", "2/3", 0.2489]], "relaxed_in": "r²SCAN+rVV10", "starting_structure": "a calculated one from the Alexandria database"}, "values": {"band_gap_eV": 1.24, "gap_type": "indirect", "valence_top_at": "A", "conduction_bottom_at": "L", "least_direct_gap_eV": 2.0, "least_direct_gap_at": "L", "band_gap_with_spin_orbit_eV": 0.92, "least_direct_gap_with_spin_orbit_eV": 1.8}, "ground_state": {"method": "r²SCAN+rVV10", "program": "dft", "energy_above_hull_meV_per_atom": 8, "band_gap_eV": 0.87, "band_gap_with_spin_orbit_eV": 0.6, "magnetic_order": "none"}, "run_times": {"this_property": ["HSE06 single point with band energies, 2 runs (4 atoms): 10 s (36 k-points, bands at 2 k-points) and 12 s (196 k-points, bands at 4 k-points) on 16 vCPUs.", "HSE06 single point (4 atoms, 196 k-points): 19 s on 16 vCPUs (Intel Xeon).", "HSE06+SOC single point with band energies (4 atoms, 36 k-points, bands at 2 k-points): 63 s on 16 vCPUs (Intel Xeon).", "Together these used 28 vCPU-minutes."]}}